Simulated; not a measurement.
{"material": "amorphous B₀.₆Sc₀.₄O₁.₅ on monolayer WSe₂", "family": "amorphous insulators on monolayer channels", "design": {"channel": "WSe2", "host": "B", "guest": "Sc", "share": 0.4, "nitrogen": 0}, "what": "one periodic stack of amorphous B₀.₆Sc₀.₄O₁.₅ and monolayer WSe₂, with two interfaces", "formula": "Sc23W12B35H8O91Se24", "method": "A stack is periodic, with one perfect trigonal prismatic sheet of 12 formula units between the two faces of a film of the insulator. The film was melted and quenched alone by the learned potential PET-MAD, with every mass set to 25 u, and four hydrogens on each face, which extra anions balance (two H₂O in an oxide). Restraints kept it within 21 Å, the anions apart, and each hydrogen on an anion near its face. That potential, with D3's dispersion, laid the sheet on the film and set the stack's height. Then r²SCAN+rVV10 relaxed its atoms for up to about eight steps at Γ, and r²SCAN at one other k-point lined up the sheet and the film's middle by the potentials at their atoms. The insulator's edges are medians over 6 cells of the glass alone, which PET-MAD quenched and r²SCAN relaxed. They are from PBE0 with 1/ε∞ of exact exchange, in one snapshot of PET-MAD's zero-point and 300 K vibrations. The sheet is cut from the 2H crystal, as r²SCAN+rVV10 relaxes that. Its edges are the free sheet's in HSE06, each moved as spin–orbit coupling moves r²SCAN's. The code is our DFT code, but for the crystal, the spin–orbit shifts and the glass's ε∞, which are VASP's.", "check_against_measurements": {"summary": "This method failed its check, against 20 barriers for holes by photoemission on MoS₂ and WS₂ of one or more layers. A change of insulator was 1.31 eV off (root mean square), where 0.5 was allowed and predicting no change gives 1.28. The values were 1.0 eV off, and the worst, one each of TiO₂ and ZnO, 2.5 eV. Three changes of channel on silica were 0.95 eV off, against 0.57. Six conduction edges by internal photoemission were from 0.4 eV too low to 1.4 eV too high. These figures are from before hydrogen was tethered to the anions in the melt. The channel's gap, which the barrier for electrons subtracts, is unchecked, as are the density, the permittivity and the bonds.", "properties": {}}, "caveats": ["The barriers rest on the dipoles of the film's faces, which the potential and the assumed amount of hydrogen set, and the standard errors leave that out. The potential feels no long-range field, and nothing keeps a film unpolarised. So a stack's barriers are for the film's middle, between faces whose own can differ by 2 eV. An insulator that is grown on a sheet may meet it quite differently, and its screening of the sheet's gap isn't included.", "A stack has a gap if r²SCAN gives it over 0.3 eV at its one k-point. The others are averaged in, and the mean is unsound if they are the majority.", "By our own rule, a cell is partly crystallised if its cations' strongest Bragg peak is over half a perfect crystal's. Glassy ones have 0.15 to 0.4 of it, and some lie between.", "The hybrid's gaps of these glasses can miss those of real films by about 2 eV either way. Silica's is 9.9 eV against a measured 8.9 (Afanas'ev and Stesmans, 2000).", "The quick quench leaves defects in some films, such as molecules of water, or silicon with under four anions."], "this_stack": {"electron_barrier_ev": 2.162, "hole_barrier_ev": 3.833, "r2scan_gap_at_one_k_point_ev": 2.279}, "mean_of_all_stacks": {"electron_barrier_ev": 2.166, "hole_barrier_ev": 3.831, "percent_with_a_gap": 100.0}, "partly_crystallised": false, "strongest_bragg_peak_of_the_cations": 0.174, "closest_pair_across_without_hydrogen": {"atoms": "Se–O", "angstrom": 3.07}, "hydrogens_on_no_anion": 0, "quench_ps": 15.0, "structure_from_learned_potential": {"lattice_angstrom": [[11.424, 0.0, 0.0], [-5.712, 9.894, 0.0], [0.0, 0.0, 25.398]], "sites_fractional": [["W", 0.1823, 0.68, 0.0743], ["Se", 0.849, 0.3467, 0.0084], ["Se", 0.849, 0.3462, 0.1394], ["W", 0.3492, 0.0138, 0.0746], ["Se", 0.0163, 0.68, 0.0086], ["Se", 0.0155, 0.6794, 0.14], ["W", 0.1827, 0.1803, 0.0736], ["Se", 0.8506, 0.8469, 0.0092], ["Se", 0.8489, 0.8469, 0.1398], ["W", 0.3472, 0.5113, 0.0735], ["Se", 0.0158, 0.1801, 0.0082], ["Se", 0.0165, 0.1807, 0.1389], ["W", 0.5163, 0.8487, 0.0739], ["Se", 0.1821, 0.5138, 0.0083], ["Se", 0.1826, 0.5131, 0.1396], ["W", 0.5156, 0.3464, 0.0738], ["Se", 0.1822, 0.0123, 0.0087], ["Se", 0.182, 0.0139, 0.1399], ["W", 0.6843, 0.6797, 0.0739], ["Se", 0.3491, 0.3461, 0.0078], ["Se", 0.3488, 0.3463, 0.1393], ["W", 0.8495, 0.0135, 0.0741], ["Se", 0.5157, 0.68, 0.009], ["Se", 0.516, 0.6797, 0.1372], ["W", 0.6821, 0.1795, 0.074], ["Se", 0.3492, 0.8476, 0.0094], ["Se", 0.3495, 0.8468, 0.1398], ["W", 0.849, 0.5134, 0.0741], ["Se", 0.5154, 0.1792, 0.0085], ["Se", 0.5161, 0.1807, 0.1398], ["W", 0.0157, 0.846, 0.0746], ["Se", 0.6828, 0.5128, 0.0081], ["Se", 0.682, 0.5127, 0.1396], ["W", 0.0161, 0.3469, 0.0738], ["Se", 0.683, 0.0133, 0.0082], ["Se", 0.6829, 0.0136, 0.1396], ["O", 0.1165, 0.7051, 0.7073], ["O", 0.1811, 0.0189, 0.4572], ["O", 0.7994, 0.5821, 0.6224], ["Sc", 0.8268, 0.0235, 0.6064], ["Sc", 0.7082, 0.4147, 0.7457], ["O", 0.9967, 0.8359, 0.6431], ["O", 0.5599, 0.1766, 0.4544], ["B", 0.3973, 0.3778, 0.3286], ["O", 0.5701, 0.6111, 0.6461], ["B", 0.3118, 0.1111, 0.6719], ["O", 0.9402, 0.1584, 0.6999], ["O", 0.7911, 0.3851, 0.5876], ["O", 0.8246, 0.84, 0.5961], ["O", 0.331, 0.4569, 0.4553], ["O", 0.3858, 0.2448, 0.4789], ["O", 0.1428, 0.2297, 0.7482], ["B", 0.5862, 0.9766, 0.63], ["Sc", 0.5889, 0.8151, 0.5287], ["B", 0.5457, 0.5334, 0.693], ["B", 0.0761, 0.2544, 0.7101], ["O", 0.7994, 0.9258, 0.6865], ["O", 0.0491, 0.9139, 0.5498], ["O", 0.0079, 0.6402, 0.547], ["B", 0.5363, 0.0856, 0.4955], ["Sc", 0.8203, 0.4957, 0.5177], ["O", 0.9195, 0.546, 0.7547], ["O", 0.8534, 0.2054, 0.4862], ["B", 0.2163, 0.3534, 0.4355], ["B", 0.7886, 0.2082, 0.7849], ["O", 0.6897, 0.3659, 0.6682], ["B", 0.2357, 0.1536, 0.4769], ["Sc", 0.3103, 0.6203, 0.3148], ["Sc", 0.3691, 0.8012, 0.4585], ["O", 0.9235, 0.0042, 0.7674], ["B", 0.1838, 0.7381, 0.8617], ["O", 0.4931, 0.1918, 0.3269], ["O", 0.7775, 0.2752, 0.742], ["O", 0.799, 0.7643, 0.4031], ["O", 0.6425, 0.0302, 0.3708], ["Sc", 0.7013, 0.9067, 0.3906], ["B", 0.9359, 0.339, 0.4903], ["O", 0.3213, 0.2455, 0.3463], ["O", 0.3144, 0.6692, 0.3889], ["Sc", 0.4789, 0.4519, 0.5077], ["Sc", 0.0466, 0.1916, 0.8214], ["O", 0.891, 0.0654, 0.2467], ["O", 0.0297, 0.0539, 0.6028], ["O", 0.5563, 0.7866, 0.4447], ["O", 0.908, 0.2372, 0.8071], ["B", 0.8407, 0.079, 0.4835], ["O", 0.1201, 0.3745, 0.4063], ["O", 0.6092, 0.3779, 0.5073], ["O", 0.4352, 0.4274, 0.5854], ["O", 0.8968, 0.7836, 0.7461], ["O", 0.9754, 0.8798, 0.8278], ["O", 0.3829, 0.7099, 0.5231], ["O", 0.8523, 0.9674, 0.3326], ["B", 0.5074, 0.2447, 0.4947], ["Sc", 0.0199, 0.6792, 0.6255], ["O", 0.2522, 0.3118, 0.8348], ["B", 0.9646, 0.8946, 0.6005], ["O", 0.7763, 0.365, 0.3535], ["O", 0.2729, 0.873, 0.5117], ["O", 0.0487, 0.6786, 0.8645], ["Sc", 0.1942, 0.6355, 0.5452], ["O", 0.6105, 0.577, 0.4438], ["B", 0.7527, 0.4464, 0.6251], ["O", 0.4236, 0.4468, 0.7118], ["O", 0.5247, 0.4653, 0.8684], ["O", 0.0805, 0.9811, 0.3684], ["O", 0.1774, 0.2206, 0.4403], ["O", 0.5409, 0.9728, 0.497], ["O", 0.8409, 0.6537, 0.4733], ["O", 0.6095, 0.8868, 0.6029], ["B", 0.6938, 0.844, 0.8753], ["Sc", 0.0187, 0.106, 0.381], ["O", 0.2556, 0.7205, 0.9017], ["O", 0.9103, 0.4273, 0.4644], ["O", 0.5341, 0.3434, 0.7947], ["O", 0.1165, 0.4781, 0.3271], ["Sc", 0.3471, 0.9604, 0.5795], ["O", 0.5769, 0.6387, 0.5512], ["O", 0.2214, 0.7641, 0.6087], ["O", 0.1624, 0.6556, 0.4681], ["O", 0.4833, 0.9006, 0.8382], ["O", 0.0495, 0.3941, 0.5237], ["O", 0.0011, 0.0623, 0.881], ["B", 0.1541, 0.7694, 0.2812], ["O", 0.062, 0.245, 0.3251], ["B", 0.5888, 0.7624, 0.2867], ["O", 0.973, 0.4968, 0.6698], ["O", 0.7365, 0.5235, 0.8247], ["Sc", 0.7905, 0.737, 0.6679], ["O", 0.4589, 0.9504, 0.6407], ["O", 0.791, 0.9934, 0.5246], ["B", 0.0462, 0.3571, 0.5765], ["Sc", 0.3485, 0.3075, 0.7639], ["B", 0.008, 0.5791, 0.7135], ["O", 0.5717, 0.729, 0.8813], ["Sc", 0.0896, 0.551, 0.4061], ["Sc", 0.312, 0.7734, 0.6827], ["O", 0.5146, 0.4165, 0.3008], ["O", 0.5672, 0.7434, 0.339], ["O", 0.7815, 0.5727, 0.324], ["B", 0.5998, 0.4464, 0.831], ["B", 0.0968, 0.0527, 0.5574], ["Sc", 0.9562, 0.774, 0.3587], ["O", 0.6649, 0.5659, 0.7177], ["B", 0.8828, 0.025, 0.7174], ["O", 0.3619, 0.473, 0.3411], ["O", 0.0607, 0.7963, 0.2856], ["O", 0.9454, 0.252, 0.6003], ["O", 0.161, 0.4669, 0.5994], ["O", 0.8061, 0.8365, 0.8885], ["O", 0.1203, 0.825, 0.4084], ["O", 0.13, 0.3688, 0.6827], ["B", 0.5228, 0.5575, 0.5954], ["O", 0.2472, 0.7405, 0.2771], ["Sc", 0.0829, 0.8033, 0.4886], ["B", 0.7499, 0.6649, 0.4408], ["O", 0.489, 0.1366, 0.5353], ["O", 0.3336, 0.1512, 0.7187], ["O", 0.4715, 0.6819, 0.2571], ["B", 0.9314, 0.9333, 0.8694], ["O", 0.2507, 0.8154, 0.818], ["B", 0.3724, 0.1554, 0.3496], ["O", 0.2867, 0.0658, 0.6257], ["B", 0.9306, 0.8881, 0.7769], ["O", 0.7008, 0.0943, 0.6423], ["B", 0.6191, 0.9911, 0.8315], ["B", 0.8177, 0.9646, 0.2814], ["B", 0.2026, 0.4814, 0.6529], ["B", 0.1798, 0.9725, 0.4025], ["O", 0.2989, 0.5993, 0.6702], ["O", 0.1828, 0.1568, 0.5285], ["O", 0.4071, 0.8585, 0.7491], ["O", 0.869, 0.0419, 0.436], ["Sc", 0.6265, 0.1864, 0.376], ["Sc", 0.4705, 0.6116, 0.4056], ["Sc", 0.925, 0.6709, 0.8114], ["Sc", 0.8252, 0.288, 0.6588], ["B", 0.3801, 0.8604, 0.7995], ["O", 0.711, 0.9616, 0.8543], ["B", 0.8342, 0.4976, 0.3481], ["O", 0.3115, 0.0393, 0.3783], ["O", 0.7014, 0.8531, 0.2607], ["O", 0.9592, 0.5903, 0.3682], ["O", 0.6633, 0.1068, 0.8042], ["B", 0.1019, 0.3624, 0.3479], ["H", 0.6856, 0.525, 0.3145], ["H", 0.964, 0.1424, 0.2648], ["H", 0.4833, 0.691, 0.2189], ["H", 0.5261, 0.3349, 0.3015], ["H", 0.3108, 0.3454, 0.865], ["H", 0.3505, 0.7847, 0.8974], ["H", 0.4996, 0.7415, 0.8677], ["H", 0.5643, 0.5567, 0.8819]]}, "structure_after_r2scan": {"lattice_angstrom": [[11.424, 0.0, 0.0], [-5.712, 9.894, 0.0], [0.0, 0.0, 25.398]], "sites_fractional": [["W", 0.2436, 0.6558, 0.0758], ["Se", 0.9118, 0.3236, 0.0103], ["Se", 0.9107, 0.322, 0.1421], ["W", 0.4108, 0.9904, 0.076], ["Se", 0.0765, 0.6557, 0.0104], ["Se", 0.078, 0.6563, 0.1422], ["W", 0.2446, 0.1562, 0.0763], ["Se", 0.9119, 0.823, 0.0105], ["Se", 0.9115, 0.8239, 0.1422], ["W", 0.4108, 0.489, 0.0763], ["Se", 0.0782, 0.1568, 0.0105], ["Se", 0.0773, 0.1558, 0.1418], ["W", 0.5785, 0.8231, 0.0753], ["Se", 0.2445, 0.4895, 0.0102], ["Se", 0.2443, 0.4903, 0.1422], ["W", 0.5779, 0.3236, 0.0763], ["Se", 0.2437, 0.9893, 0.0103], ["Se", 0.2446, 0.9898, 0.1423], ["W", 0.7458, 0.6563, 0.0763], ["Se", 0.4109, 0.3227, 0.0104], ["Se", 0.4109, 0.3227, 0.1422], ["W", 0.9105, 0.9895, 0.0759], ["Se", 0.5785, 0.6549, 0.0104], ["Se", 0.579, 0.6565, 0.1413], ["W", 0.7445, 0.1564, 0.0758], ["Se", 0.4111, 0.8234, 0.0105], ["Se", 0.4113, 0.8228, 0.1408], ["W", 0.9112, 0.4894, 0.0765], ["Se", 0.5776, 0.1571, 0.0103], ["Se", 0.5781, 0.1564, 0.1418], ["W", 0.0779, 0.823, 0.0764], ["Se", 0.7451, 0.4898, 0.0105], ["Se", 0.7448, 0.4894, 0.1423], ["W", 0.0779, 0.3234, 0.0763], ["Se", 0.7447, 0.9903, 0.0097], ["Se", 0.7432, 0.9892, 0.141], ["O", 0.0996, 0.7134, 0.7071], ["O", 0.1679, 0.0194, 0.4556], ["O", 0.785, 0.5893, 0.6224], ["Sc", 0.8137, 0.0318, 0.605], ["Sc", 0.6916, 0.423, 0.7455], ["O", 0.9801, 0.8412, 0.6419], ["O", 0.5496, 0.1788, 0.4517], ["B", 0.3867, 0.3741, 0.3285], ["O", 0.5535, 0.6157, 0.6447], ["B", 0.298, 0.1185, 0.6717], ["O", 0.9219, 0.1645, 0.6995], ["O", 0.7785, 0.3929, 0.5879], ["O", 0.8085, 0.8452, 0.5944], ["O", 0.3214, 0.4591, 0.4558], ["O", 0.3745, 0.2446, 0.4767], ["O", 0.1236, 0.2325, 0.7478], ["B", 0.5726, 0.9835, 0.6283], ["Sc", 0.5806, 0.8169, 0.5276], ["B", 0.5285, 0.5391, 0.692], ["B", 0.0586, 0.2589, 0.7094], ["O", 0.783, 0.9325, 0.685], ["O", 0.0347, 0.9163, 0.5489], ["O", 0.9957, 0.6432, 0.546], ["B", 0.5238, 0.0849, 0.4919], ["Sc", 0.8087, 0.4963, 0.5162], ["O", 0.9014, 0.5547, 0.7535], ["O", 0.8463, 0.2076, 0.4787], ["B", 0.2055, 0.3567, 0.436], ["B", 0.774, 0.2199, 0.7845], ["O", 0.6739, 0.3727, 0.6678], ["B", 0.2243, 0.1547, 0.4753], ["Sc", 0.3021, 0.6202, 0.3133], ["Sc", 0.3595, 0.799, 0.4569], ["O", 0.8988, 0.0089, 0.7676], ["B", 0.1689, 0.7657, 0.8643], ["O", 0.4846, 0.189, 0.3276], ["O", 0.7645, 0.2852, 0.7407], ["O", 0.7871, 0.7607, 0.4011], ["O", 0.6382, 0.0293, 0.3703], ["Sc", 0.6935, 0.9022, 0.3897], ["B", 0.9274, 0.3403, 0.4868], ["O", 0.3119, 0.2418, 0.3466], ["O", 0.3068, 0.6713, 0.3874], ["Sc", 0.4681, 0.4512, 0.507], ["Sc", 0.0279, 0.1975, 0.8218], ["O", 0.8787, 0.0797, 0.2494], ["O", 0.0147, 0.0583, 0.6005], ["O", 0.5457, 0.7827, 0.4439], ["O", 0.8929, 0.2474, 0.8064], ["B", 0.8314, 0.0803, 0.4807], ["O", 0.1128, 0.3821, 0.407], ["O", 0.5976, 0.3764, 0.5062], ["O", 0.4242, 0.4284, 0.5848], ["O", 0.8804, 0.792, 0.7454], ["O", 0.9233, 0.8702, 0.8307], ["O", 0.3754, 0.7155, 0.524], ["O", 0.8461, 0.9656, 0.3319], ["B", 0.4962, 0.2441, 0.4922], ["Sc", 0.0041, 0.6845, 0.6243], ["O", 0.2344, 0.3123, 0.8346], ["B", 0.9482, 0.8991, 0.599], ["O", 0.766, 0.3672, 0.3509], ["O", 0.2572, 0.8689, 0.5122], ["O", 0.0331, 0.6938, 0.8664], ["Sc", 0.1868, 0.6467, 0.5452], ["O", 0.5992, 0.5739, 0.4426], ["B", 0.7377, 0.4535, 0.625], ["O", 0.4063, 0.452, 0.7108], ["O", 0.5084, 0.4887, 0.8638], ["O", 0.0732, 0.9786, 0.3656], ["O", 0.1661, 0.2232, 0.4397], ["O", 0.5295, 0.9729, 0.4916], ["O", 0.8301, 0.6552, 0.4728], ["O", 0.5971, 0.8954, 0.6006], ["B", 0.6592, 0.8581, 0.8826], ["Sc", 0.0115, 0.1029, 0.3802], ["O", 0.2476, 0.7696, 0.906], ["O", 0.901, 0.4313, 0.4633], ["O", 0.5177, 0.3569, 0.7939], ["O", 0.1072, 0.4796, 0.3266], ["Sc", 0.33, 0.9658, 0.5788], ["O", 0.5657, 0.6391, 0.5497], ["O", 0.2062, 0.7733, 0.6093], ["O", 0.1555, 0.6543, 0.4677], ["O", 0.4601, 0.9264, 0.8391], ["O", 0.0384, 0.3899, 0.521], ["O", 0.9716, 0.0651, 0.8798], ["B", 0.1446, 0.7671, 0.2792], ["O", 0.0528, 0.2465, 0.3272], ["B", 0.5779, 0.7669, 0.2851], ["O", 0.9597, 0.5036, 0.6696], ["O", 0.7214, 0.5326, 0.8244], ["Sc", 0.7749, 0.7443, 0.6672], ["O", 0.4448, 0.9564, 0.639], ["O", 0.7793, 0.0017, 0.5236], ["B", 0.0316, 0.3612, 0.5746], ["Sc", 0.3303, 0.3126, 0.7634], ["B", 0.9917, 0.5869, 0.713], ["O", 0.5352, 0.7501, 0.8934], ["Sc", 0.0822, 0.5576, 0.4042], ["Sc", 0.2953, 0.7822, 0.683], ["O", 0.5048, 0.4146, 0.3012], ["O", 0.5558, 0.7398, 0.3373], ["O", 0.774, 0.5754, 0.3194], ["B", 0.5842, 0.462, 0.8294], ["B", 0.084, 0.0555, 0.5561], ["Sc", 0.9462, 0.7744, 0.3555], ["O", 0.6481, 0.5736, 0.717], ["B", 0.8637, 0.0309, 0.7169], ["O", 0.3497, 0.4689, 0.3407], ["O", 0.051, 0.7935, 0.2837], ["O", 0.9293, 0.2573, 0.5988], ["O", 0.1427, 0.4736, 0.5984], ["O", 0.7696, 0.8471, 0.896], ["O", 0.1084, 0.8222, 0.408], ["O", 0.1145, 0.3719, 0.6811], ["B", 0.51, 0.5597, 0.5943], ["O", 0.2393, 0.7402, 0.276], ["Sc", 0.0676, 0.8042, 0.4875], ["B", 0.7384, 0.6629, 0.4393], ["O", 0.4758, 0.1339, 0.5322], ["O", 0.3196, 0.1567, 0.7189], ["O", 0.4613, 0.6907, 0.2545], ["B", 0.8918, 0.9348, 0.8724], ["O", 0.2284, 0.8331, 0.8175], ["B", 0.3639, 0.1525, 0.3501], ["O", 0.274, 0.0756, 0.6252], ["B", 0.899, 0.8892, 0.7782], ["O", 0.6866, 0.1009, 0.6416], ["B", 0.5974, 0.0087, 0.8326], ["B", 0.8083, 0.9725, 0.2816], ["B", 0.183, 0.4871, 0.6523], ["B", 0.1696, 0.9699, 0.4013], ["O", 0.2771, 0.6057, 0.6702], ["O", 0.1735, 0.1583, 0.5275], ["O", 0.3875, 0.8711, 0.7498], ["O", 0.8614, 0.0347, 0.4357], ["Sc", 0.6232, 0.1866, 0.3741], ["Sc", 0.4607, 0.6085, 0.404], ["Sc", 0.9103, 0.6791, 0.8115], ["Sc", 0.8102, 0.2948, 0.6585], ["B", 0.359, 0.8789, 0.7997], ["O", 0.6831, 0.9726, 0.8561], ["B", 0.8239, 0.4999, 0.3454], ["O", 0.3023, 0.0356, 0.3785], ["O", 0.6903, 0.8634, 0.2609], ["O", 0.947, 0.5918, 0.3672], ["O", 0.6475, 0.1242, 0.8046], ["B", 0.0931, 0.3653, 0.3489], ["H", 0.6776, 0.5294, 0.3107], ["H", 0.953, 0.1535, 0.2685], ["H", 0.4647, 0.7257, 0.2192], ["H", 0.5182, 0.3345, 0.301], ["H", 0.2928, 0.3537, 0.8645], ["H", 0.3402, 0.8387, 0.8997], ["H", 0.4623, 0.7627, 0.881], ["H", 0.5529, 0.5736, 0.8826]]}, "definitions": "The barrier for holes is the channel's valence edge less the insulator's, and that for electrons is the insulator's conduction edge less the channel's. By our own rule, the glass's valence edge passes over one filled level for every 20 anions, which in oxides usually puts it 0.2 to 0.7 eV under the highest, and with nitrogen can put it further. Its conduction edge passes over up to as many empty levels that are spread over fewer than ten atoms.", "run_times": ["r²SCAN and HSE06 on the channel in our DFT code, 2 runs (3 to 12 atoms): 24 to 45 s each on 16 vCPUs (AMD EPYC, Intel Xeon).", "melt, quench and vibrations of the glass with PET-MAD, 6 runs (120 atoms): 2,357 to 3,299 s each on 4 vCPUs (AMD EPYC).", "r²SCAN relaxation of the glass in our DFT code, 6 runs (120 atoms): 150 to 556 s each on 16 vCPUs (AMD EPYC).", "levels of the glass in our DFT code, once with HSE06 and twice with dielectric-dependent PBE0, 6 runs (120 atoms): 279 to 596 s each on 16 vCPUs (AMD EPYC, Intel Xeon).", "melt and quench of the film with PET-MAD, 16 runs (157 atoms): 1,929 to 2,889 s each on 4 vCPUs (AMD EPYC).", "relaxation of the sheet on the film with PET-MAD and D3, 16 runs (193 atoms): 492 to 846 s each on 4 vCPUs (AMD EPYC).", "r²SCAN+rVV10 relaxation of the stack in our DFT code, 16 runs (193 atoms): 77 to 153 s each on 16 vCPUs (AMD EPYC, Intel Xeon)."]}